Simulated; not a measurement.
{"formula": "Sr2CaAl2P4", "space_group": "C2/m", "property": "elastic stiffness", "method": {"name": "r²SCAN, from the stresses under strains of about 1% with the atoms relaxed, at 0 K", "program": "dft", "known_error": "In our tests of r²SCAN on semiconductors and insulators without moments, the bulk modulus was typically 6% from the measured one (167 crystals), and the shear modulus 4%, mostly too high (57)."}, "notes": ["The constants are the independent ones, in Voigt's notation, with x along a and y in the plane of a and b.", "The first three moduli are a polycrystal's, as Hill's means of Reuss's and Voigt's bounds, and they give the sound speeds and the Debye temperature. The hydrostatic bulk modulus is a single crystal's, in the limit of zero pressure. The minimum conductivity is Cahill's estimate of what vibrations alone would carry in the same solid fully disordered, at high temperature, and isn't the crystal's.", "An elastically stable crystal can still have unstable vibrations."], "structure": {"cell": {"a": 15.344, "b": 3.957, "c": 7.379, "beta": 110.17}, "sites": [["Sr", "4i", 0.1214, 0, 0.5407], ["Ca", "2a", 0, 0, 0], ["Al", "4i", 0.3286, 0, 0.0207], ["P", "4i", 0.2135, 0, 0.1871], ["P", "4i", 0.4729, 0, 0.2561]], "relaxed_in": "r²SCAN", "starting_structure": "a calculated one from the Alexandria database"}, "values": {"bulk_modulus_GPa": 52.5, "shear_modulus_GPa": 31.7, "young_modulus_GPa": 79.2, "poisson_ratio": 0.25, "elastically_stable": true, "elastic_constants_GPa": {"C11": 100, "C12": 22.8, "C13": 21.2, "C22": 131, "C23": 26.2, "C33": 107, "C44": 22.4, "C55": 20.7, "C66": 36.4, "C15": 3.5, "C25": -2.4, "C35": 7.1, "C46": -1.9}, "density_g_per_cm3": 3.1, "hydrostatic_bulk_modulus_GPa": 51.8, "bulk_modulus_bounds_GPa": [51.8, 53.2], "shear_modulus_bounds_GPa": [29.7, 33.8], "universal_anisotropy_index": 0.71, "bulk_over_shear_modulus": 1.66, "young_moduli_along_x_y_z_GPa": [93.0, 120, 96.6], "linear_compressibilities_along_x_y_z_per_TPa": [7.54, 4.89, 6.86], "longitudinal_sound_speed_km_per_s": 5.53, "transverse_sound_speed_km_per_s": 3.2, "mean_sound_speed_km_per_s": 3.55, "debye_temperature_K": 369, "minimum_lattice_thermal_conductivity_W_per_m_K": 0.81}, "ground_state": {"method": "r²SCAN", "program": "dft", "energy_above_hull_meV_per_atom": 49, "magnetic_order": "none"}, "notes_on_the_results": {"notes": ["The remaining notes are on the crystal's structure and ground state.", "At its size, the gap in r²SCAN is typically 20 to 40% too narrow, by our tests, and can be under half the real one."]}, "run_times": {"this_property": ["r²SCAN relaxation in a fixed cell for the elastic constants, 9 runs (9 atoms, 288 k-points): from 12 s (3 steps) to 38 s (6 steps) on 16 vCPUs (AMD EPYC), summing to 3.6 min."]}}